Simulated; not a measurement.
{"formula": "C9H10N2OS", "space_group": "P2_1", "property": "band gap", "method": {"name": "HSE06, without phonons or spin–orbit coupling, but for the values that name the coupling", "program": "dft", "known_error": ""}, "notes": ["Coordinates of k are in the reciprocal axes of the conventional cell."], "values": {"band_gap_eV": 3.6, "gap_type": "direct", "valence_top_at": "Γ", "conduction_bottom_at": "Γ", "least_direct_gap_eV": 3.6, "band_gap_with_spin_orbit_eV": 3.6}, "structure": {"cell": {"a": 6.873, "b": 5.055, "c": 13.423, "beta": 104.83}, "sites": [["C", "2a", 0.0007, 0, 0.3019], ["C", "2a", 0.0085, 0.1596, 0.3863], ["C", "2a", 0.016, 0.6164, 0.1369], ["C", "2a", 0.1826, 0.9039, 0.2858], ["C", "2a", 0.1942, 0.2228, 0.4529], ["C", "2a", 0.1862, 0.7362, 0.1987], ["C", "2a", 0.3518, 0.4954, 0.0558], ["C", "2a", 0.3651, 0.1219, 0.4302], ["C", "2a", 0.4237, -0.0031, 0.7406], ["H", "2a", 0.129, 0.738, 0.5995], ["H", "2a", 0.1415, 0.4545, 0.7525], ["H", "2a", 0.2058, 0.3475, 0.5197], ["H", "2a", 0.2505, 0.6089, -0.0049], ["H", "2a", 0.287, 0.3076, 0.0705], ["H", "2a", 0.2899, 0.9729, 0.7693], ["H", "2a", 0.3929, 0.1077, 0.6688], ["H", "2a", 0.4965, 0.4651, 0.0382], ["H", "2a", 0.513, 0.1669, 0.4796], ["H", "2a", 0.4936, 0.8062, 0.7345], ["O", "2a", 0.4882, 0.435, 0.8478], ["N", "2a", 0.1281, 0.0131, 0.9129], ["N", "2a", 0.3624, 0.9659, 0.3496], ["S", "2a", 0.4079, 0.6929, 0.167]], "relaxed_in": "r²SCAN+rVV10", "starting_structure": "a measured one from the Crystallography Open Database"}, "ground_state": {"method": "r²SCAN+rVV10", "program": "dft", "energy_above_hull_meV_per_atom": 304, "band_gap_eV": 2.84, "magnetic_order": "none"}, "notes_on_the_results": {"notes": ["The conduction bands are as low at the zone-boundary point k = (0, 0, 0.5), to within 0.01 eV.", "Spin–orbit coupling doesn't change the gap in r²SCAN on this structure, and so is taken not to change HSE06's."]}, "run_times": {"this_property": ["HSE06 single point with band energies (46 atoms, 24 k-points, bands at 6 k-points): 32 s on 16 vCPUs (AMD EPYC).", "r²SCAN single point (46 atoms, 24 k-points): 25 s on 4 vCPUs (Intel Xeon).", "r²SCAN single point (46 atoms, 100 k-points): 18 s on 16 vCPUs (AMD EPYC).", "r²SCAN single point with band energies, 2 runs (46 atoms, 24 k-points): 14 s (bands at 19 k-points) and 24 s (bands at 72 k-points) on 16 vCPUs (AMD EPYC).", "r²SCAN+SOC single point with band energies (46 atoms, 24 k-points, with a search for the band edges over many further k-points): 93 s on 16 vCPUs (AMD EPYC).", "Together these used 50 vCPU-minutes.", "Of these, the runs added for a study of the band edges with spin–orbit coupling (methods run: r²SCAN, r²SCAN+SOC) used 41 vCPU-minutes.", "A calculation may also rest on runs that weren't added for it."]}}